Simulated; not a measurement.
{"formula": "Sr9Tl4H", "space_group": "I4/m", "property": "electric field gradients and quadrupole couplings", "method": {"name": "r²SCAN", "program": "dft", "known_error": "In our tests on 74 crystals, 83 quadrupole couplings of various elements lay typically 10% from the measured ones, and within 25% four times in five, though small ones can be far off."}, "notes": ["The gradients are for atoms at rest. Vzz is the tensor's principal value of largest size. A coupling is the size of eQVzz/h, for the isotope's tabulated quadrupole moment Q (Stone, IAEA, INDC(NDS)-0833, 2021). A site's number counts its element's sites in the structure's order.", "Spin–orbit coupling is left out, which can move the gradients at and beside Tl. In our tests it moved some heavy elements' by next to nothing, and Bi's in Bi₂Se₃ by over half.", "We haven't compared a gradient at Tl with measurement, so the known error doesn't cover it.", "Our tests had no ²H."], "caution": "Some of these results are doubtful; see the notes after them.", "values": {"sites": {"Sr1": {"Vzz_1e21_V_per_m2": 5.86, "asymmetry": 0.0, "isotope": "87Sr", "quadrupole_coupling_size_MHz": 43.2, "highest_NQR_line_MHz": 7.2}, "Sr2": {"Vzz_1e21_V_per_m2": 4.42, "asymmetry": 0.21, "isotope": "87Sr", "quadrupole_coupling_size_MHz": 32.6, "highest_NQR_line_MHz": 5.41}, "Sr3": {"Vzz_1e21_V_per_m2": 1.97, "asymmetry": 0.12, "isotope": "87Sr", "quadrupole_coupling_size_MHz": 14.5, "highest_NQR_line_MHz": 2.42}, "Tl": {"Vzz_1e21_V_per_m2": -20.4, "asymmetry": 1.0}, "H": {"Vzz_1e21_V_per_m2": 0.01}}}, "structure": {"cell": {"a": 13.383, "c": 5.653}, "sites": [["Sr", "2a", 0, 0, 0], ["Sr", "8h", 0.1114, 0.3781, 0], ["Sr", "8h", 0.3177, 0.6079, 0], ["Tl", "8h", 0.0962, 0.7606, 0], ["H", "2b", 0, 0, 0.5]], "relaxed_in": "r²SCAN", "starting_structure": "a calculated one, made by putting other elements into a structure from the Materials Project or the Crystallography Open Database and relaxing it with the learned potential PET-OMat"}, "ground_state": {"method": "r²SCAN", "program": "dft", "energy_above_hull_meV_per_atom": 7, "magnetic_order": "none"}, "notes_on_the_results": {"notes": ["At Sr1, Sr2, Sr3 and Tl, a coarser mesh of k-points may change the gradient by up to a quarter, or by 0.04 × 10²¹ V/m² where it is small.", "At H the asymmetry comes out as 0.00, with Vzz along c (towards a neighbouring Sr), and 2H's coupling and highest NQR line as 0.0005 and 0.0003 MHz. Only Vzz is given as a value, and it shows only that the gradient is near zero, since in a metal so small a one may be mostly the k-mesh's noise.", "Where the asymmetry is near 1, Vzz's sign and axis say little."]}, "run_times": {"this_property": ["r²SCAN single point with electric field gradients, 2 runs (14 atoms): 10 s (180 k-points) and 22 s (375 k-points) on 16 vCPUs (Intel Xeon)."]}}